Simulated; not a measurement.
{"formula": "ScTe", "space_group": "P6_3/mmc", "property": "optical response and colour of a metal", "method": {"name": "r²SCAN", "program": "dft", "known_error": "In our tests on 21 metals, its reflectance near 633 nm missed the measured one by 4 percentage points in the median, but by 19 to 28 in copper, TiN and AuAl₂, and in an earlier test by 38 in VN."}, "notes": ["The spectrum is that of independent particles, without local fields or spin–orbit coupling. The free electrons' damping isn't calculated, but taken as 0.1 eV. The transitions between bands are smeared by 0.1 eV, and their lifetimes, which would smooth peaks and dips, are left out.", "A reflectance is a flat surface's at normal incidence, and the colour is that of its mirror reflection in daylight. They and ε are means over polarisations. The film is free-standing and has that mean ε, and the sunlight is AM1.5G. The sphere is far smaller than the wavelength, and a value for a range is a mean over photon energy. The dip is the lowest clear local minimum from 390 to 750 nm, and its place is only rough.", "The lowest plasmon is taken as the first energy at which ε₁ rises through zero with an ε₂ under 2, or under 5 if that zero is sharp. The strongest peak of energy loss can lie far higher.", "The remaining notes are on the crystal's structure and ground state.", "A real form can lie above another if it is made at high pressure or temperature. DFT can also misrank two forms, as r²SCAN puts rutile above anatase, and hcp Co above bcc."], "structure": {"cell": {"a": 4.133, "c": 13.736}, "sites": [["Sc", "4f", "1/3", "2/3", 0.6192], ["Te", "2a", 0, 0, 0], ["Te", "2c", "1/3", "2/3", 0.25]], "relaxed_in": "r²SCAN", "starting_structure": "a measured one from the Crystallography Open Database"}, "values": {"unscreened_plasma_energy_of_free_electrons_eV": 2.31, "least_unscreened_plasma_energy_over_polarisations_eV": 1.72, "polarisation_of_plasmon_and_onset": "across c", "lowest_plasmon_eV": 2.06, "interband_onset_eV": null, "width_of_clear_window_above_plasmon_eV": 0.0, "reflectance_percent": {"450 nm": 21, "550 nm": 18, "633 nm": 42, "650 nm": 49}, "permittivity_at_633_nm": {"ε1": -1.9, "ε2": 3.4}, "dip_in_reflectance": {"wavelength_nm": 540, "reflectance_percent": 18}, "interband_ε2": {"0.5 eV": 66, "0.75 eV": 55, "1 eV": 26, "1.25 eV": 14, "1.5 eV": 8.8, "2 eV": 3.2, "3 eV": 4.4, "5 eV": 8.0}, "plasmonic_quality_−ε1/ε2_at_633_nm": 0.57, "colour_CIELAB": {"L*": 54, "a*": 20, "b*": 2, "C*": 20}, "sunlight_absorbed_by_an_opaque_piece_percent": 50, "daylight_through_a_10_nm_film_percent": 70, "width_of_hyperbolic_range_eV": 0.0, "absorption_of_a_small_sphere_in_water_um2_per_um3": {"400 to 700 nm": 23, "700 to 1350 nm": 12}, "mean_interband_ε2_from_800_to_2500_nm": 32}, "ground_state": {"method": "r²SCAN", "program": "dft", "energy_above_hull_meV_per_atom": 19, "magnetic_order": "none"}, "notes_on_the_results": {"notes": ["The free electrons' plasma energy is 2.31 eV (2.5 across c and 1.7 along c). The plasmon is given for light polarised across c, where the crystal conducts best. With the transitions between bands, the lowest plasmon lies at 2.06 eV, where that polarisation's ε₁ rises through zero and ε₂, with the free electrons' part, is 2.7. With such a loss a zero counts only if its width is under a fifth of its energy, and this one's is 0.40 eV. By axis, the lowest plasmons are: 2.06 eV across c and none under 8 eV (a zero at 0.13 eV is too damped) along c.", "Up to 8 eV, the mean ε₂ of the transitions between bands has a local peak of 8.7 at 4.5 eV. For light polarised across c, the ε₂ of the transitions between bands is already over 1 at 0.3 eV, the lowest energy that is looked at, so no onset is given. It is over 1 at the plasmon, so no clear window, in which it would stay under 1, opens there.", "At 633 nm, depending on the polarisation, it reflects 40% across c and 47% along c, a contrast of 8 points by the unrounded values.", "Between 0.5 and 5 eV, a small sphere of it in water absorbs with its most prominent peak at 1.92 eV, where its cross-section for each volume is 52 μm² per μm³ and ε is −2.3 + 3.3i for the polarisation that absorbs most. The sphere's plasmon needs ε₁ near −3.5 and a small ε₂.", "From 0.3 eV, the lowest energy that is looked at, to 0.75 eV, ε₁ is negative for one polarisation and positive for another, and that is the widest of several such stretches. But to count as hyperbolic it has to be larger in size than ε₂ in both, and no such range is 0.05 eV wide. Within that stretch it comes nearest at 0.35 eV, where ε is −33 + 93i across c and 28 + 80i along c.", "The remaining notes are on the crystal's structure and ground state.", "The crystal lies 19 meV per atom above another structure of this formula, one from the Materials Project in space group P6_3/mmc too but with its atoms arranged differently."]}, "run_times": {"this_property": ["r²SCAN single point with independent-particle optics (8 atoms, 484 k-points, 77 empty bands): 16 min on 4 vCPUs (AMD EPYC)."]}}